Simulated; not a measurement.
{"formula": "CaPdSn4", "space_group": "P2_1/m", "property": "optical response and colour of a metal", "method": {"name": "r²SCAN", "program": "dft", "known_error": "In our tests on 21 metals, its reflectance near 633 nm missed the measured one by 4 percentage points in the median, but by 19 to 28 in copper, TiN and AuAl₂, and in an earlier test by 38 in VN."}, "notes": ["The spectrum is that of independent particles, without local fields or spin–orbit coupling. The free electrons' damping isn't calculated, but taken as 0.1 eV. The transitions between bands are smeared by 0.1 eV, and their lifetimes, which would smooth peaks and dips, are left out.", "A reflectance is a flat surface's at normal incidence, and the colour is that of its mirror reflection in daylight. They and ε are means over polarisations. The film is free-standing and has that mean ε, and the sunlight is AM1.5G. The sphere is far smaller than the wavelength, and a value for a range is a mean over photon energy.", "The lowest plasmon is taken as the first energy at which ε₁ rises through zero with an ε₂ under 2, or under 5 if that zero is sharp. The strongest peak of energy loss can lie far higher. Over 8 eV ε₁ often grazes zero, so the plasmon can be many eV wide, and another zero could have counted. Its energy hasn't been tested against measurement.", "The remaining notes are on the crystal's structure and ground state.", "r²SCAN puts grey tin, the reference for Sn, about 0.1 eV per atom too far below white tin, the metal (against the real difference in Mehl et al., arXiv:2010.07168). So a metal's formation energy can be about 0.1 eV too high for each Sn atom, as our fit to measured intermetallics also finds, with a wide scatter. That changes its energy above the hull only where elemental Sn is a competing phase."], "values": {"unscreened_plasma_energy_of_free_electrons_eV": 4.54, "least_unscreened_plasma_energy_over_polarisations_eV": 4.07, "polarisation_of_plasmon_and_onset": "in the direction in which the crystal conducts best", "lowest_plasmon_eV": 13.31, "interband_onset_eV": null, "reflectance_percent": {"450 nm": 66, "550 nm": 69, "633 nm": 71, "650 nm": 72}, "permittivity_at_633_nm": {"ε1": -16, "ε2": 23}, "interband_ε2": {"0.5 eV": 125, "0.75 eV": 77, "1 eV": 49, "1.25 eV": 40, "1.5 eV": 34, "2 eV": 22, "3 eV": 11, "5 eV": 5.6}, "plasmonic_quality_−ε1/ε2_at_633_nm": 0.7, "colour_CIELAB": {"L*": 87, "a*": 0, "b*": 3, "C*": 3}, "sunlight_absorbed_by_an_opaque_piece_percent": 28, "daylight_through_a_10_nm_film_percent": 19, "width_of_hyperbolic_range_eV": 0.0, "absorption_of_a_small_sphere_in_water_um2_per_um3": {"400 to 700 nm": 14, "700 to 1350 nm": 3.3}, "mean_interband_ε2_from_800_to_2500_nm": 59}, "structure": {"cell": {"a": 4.507, "b": 7.423, "c": 9.231, "beta": 103.63}, "sites": [["Ca", "2e", 0.3686, 0.25, 0.7476], ["Pd", "2e", 0.7109, 0.25, 0.4164], ["Sn", "2a", 0, 0, 0], ["Sn", "2e", 0.5582, 0.25, 0.117], ["Sn", "4f", 0.1895, 0.035, 0.3736]], "relaxed_in": "r²SCAN", "starting_structure": "a calculated one from the Alexandria database"}, "ground_state": {"method": "r²SCAN", "program": "dft", "energy_above_hull_meV_per_atom": 86, "magnetic_order": "none"}, "notes_on_the_results": {"notes": ["The free electrons' plasma energy is 4.54 eV (4.8 along b, 4.7 at 3° from a and 4.1 nearly perpendicular to the ab plane). The plasmon is given for light polarised in the direction in which the crystal conducts best. With the transitions between bands, the lowest plasmon lies at 13.31 eV, where that polarisation's ε₁ rises through zero and ε₂, with the free electrons' part, is 0.46.", "For light polarised in the direction in which the crystal conducts best, the ε₂ of the transitions between bands is already over 1 at 0.3 eV, the lowest energy that is looked at, so no onset is given. A clear window, in which it stays under 1 just above the plasmon, is looked for only where the plasmon lies under 5 eV.", "At 633 nm, depending on the polarisation, the reflectance runs from 70 to 73%, a contrast of 3 points.", "The absorption of a small sphere of it in water has no strong, clear peak between 0.5 and 5 eV, but rises to 92 μm² per μm³ by 5 eV. The sphere's plasmon needs ε₁ near −3.5 and a small ε₂."]}, "run_times": {"this_property": ["r²SCAN single point with independent-particle optics (12 atoms, 192 k-points, 96-point k-mesh for the optics, 189 bands, k·p interpolation between the k-points): 44 s on 16 vCPUs (AMD EPYC)."]}}